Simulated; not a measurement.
{"formula": "SrCu(SeO4)2", "space_group": "P-1", "property": "orbital make-up of the electronic states", "method": {"name": "r²SCAN+U (U = 3 eV on Cu), with Löwdin's projections of the states", "program": "our DFT code", "known_error": "In our tests on eleven compounds of Cr to Ni, VASP's U, which acts on other orbitals than our DFT code's, gave the d states 1 to 9 points more of the valence edge, in one made the lowest empty state another band's, and moved the d states' centre up by up to 0.4 eV and the anion's p down by up to 0.6 in the five where those were compared, while another choice of orbitals often changes a share by 10 to 60% of itself."}, "notes": ["Our DFT code projects the states on free atoms' orbitals, made orthogonal by Löwdin's method, and our own script averages over energy, so counts and shares are approximate.", "A shell's centre is the mean energy of the middle 80% of its filled states, over all its element's atoms, and its marks are the means around their 10% and 90% points. Its count includes its share of the bonds, so a formally empty shell has one too.", "What a shell has below the lowest energy that is counted, as in the 2s bands of N, O and F, is left out, so its count can be short.", "Energies are from the valence-band top, and states are counted down to −12 eV. A shell may have gaps between its marks, so its centre is a mean and needn't be a level. Weight in a distant band can pull a mark far out, and the centre too.", "The U lowers the filled states of the shell that it acts on and raises the empty ones, so these figures depend on its size.", "The shares of the highest filled and the lowest empty state are means over any states that are degenerate with them. Those within 0.3 eV can differ, since a flatter band nearby can outweigh that state.", "The rest of the states lies in shells that aren't named, such as most elements' outer s, or in no orbital, as between the atoms. Most metals' empty p shells aren't projected on, so their neighbours' counts and shares take in part of that weight.", "The empty d shell of Sr is projected on for the shares, and not for the counts.", "The d shell of Sr is wide enough to take in part of the neighbours' states, so its weight in the filled states can be too high.", "These states are calculated without spin–orbit coupling, which would split Se 4p.", "The remaining notes are on the crystal's structure and ground state.", "In our tests on ten oxides and oxychlorides of divalent Cu, the gap in r²SCAN with a U missed measured ones by 0.4 eV on average, and was from 1.0 too narrow to 0.4 too wide.", "r²SCAN+U can choose the wrong magnetic order, or give one to a crystal that really has none.", "With a U, an order of the d orbitals can distort a crystal far more than it really does."], "caution": "The crystal's structure or ground state is in some doubt; see the notes after the results.", "structure": {"cell": {"a": 4.882, "b": 4.914, "c": 7.76, "alpha": 75.28, "beta": 71.75, "gamma": 61.65}, "sites": [["Sr", "1a", 0, 0, 0], ["Cu", "1h", 0.5, 0.5, 0.5], ["Se", "2i", 0.2258, 0.2578, 0.2659], ["O", "2i", 0.1184, 0.4473, 0.6616], ["O", "2i", 0.2023, 0.9249, 0.3144], ["O", "2i", 0.3098, 0.3318, 0.0408], ["O", "2i", 0.4706, 0.7606, 0.6707]], "relaxed_in": "r²SCAN+U (U = 3 eV on Cu)", "starting_structure": "a calculated one from the Alexandria database"}, "values": {"filled_shells": {"Cu 3d": {"electrons_per_atom": 9.1, "centre_eV": -3.08, "lower_mark_eV": -5.2, "upper_mark_eV": -1.0}, "Se 4p": {"electrons_per_atom": 1.4, "centre_eV": -5.65, "lower_mark_eV": -6.6, "upper_mark_eV": -3.3}, "O 2p": {"electrons_per_atom": 4.9, "centre_eV": -2.59, "lower_mark_eV": -6.3, "upper_mark_eV": -0.7}}, "shares_within_0.3_eV_of_the_valence_band_top_percent": {"O 2p": 64, "Cu 3d": 32, "Sr 4d": 1, "the rest": 3}, "shares_within_0.3_eV_of_the_conduction_band_bottom_percent": {"Cu 3d": 71, "O 2p": 21, "Se 4p": 1, "the rest": 6}, "shares_of_the_highest_filled_state_percent": {"O 2p": 64, "Cu 3d": 34, "the rest": 3}, "shares_of_the_lowest_empty_state_percent": {"Cu 3d": 73, "O 2p": 18, "Se 4p": 2, "Sr 4d": 1, "the rest": 7}, "other_spins_edge_below_the_valence_band_top_eV": 0.24, "other_spins_edge_above_the_conduction_band_bottom_eV": 1.38, "top_and_bottom_have_opposite_spins": false}, "ground_state": {"method": "r²SCAN+U", "program": "our DFT code", "energy_above_hull_meV_per_atom": 64, "magnetic_order": "ferromagnetic", "kind_of_order_is_decided_in_this_method": false}, "notes_on_the_results": {"notes": ["The remaining notes are on the crystal's structure and ground state.", "The crystal's relaxation began in space group R-3 with 12 atoms in the primitive cell, and didn't keep that symmetry.", "The magnetic order is undecided, since the lowest states are too close to rank with confidence.", "The gap depends on the order: in r²SCAN+U and on the same k-points, another state, with opposed spins and no net moment, has a gap that is 0.13 eV wider.", "The electrons with a U may settle in several states, and this is the lowest that a search found in this cell."]}, "run_times": {"this_property": ["Our DFT code, r²SCAN+U single point with density of states, 2 runs (12 atoms, 144 k-points, 1,352-point k-mesh for the density of states, spin-polarised): 76 to 77 s each on 16 vCPUs (AMD EPYC).", "Of these, the runs added for the analysis of the shells (methods run: r²SCAN+U) used 20 vCPU-minutes.", "Of these, the runs added for the analysis of the band edges (methods run: r²SCAN+U) used 21 vCPU-minutes.", "A calculation may also rest on runs that weren't added for it."]}}